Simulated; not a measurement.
{"formula": "Cs2Pt3US6", "space_group": "Fmmm", "property": "magnetic ordering temperature, exchange couplings and magnons", "method": {"name": "r²SCAN+rVV10 fit to collinear orders' energies, with a classical Monte Carlo", "program": "The DFT code and UppASD 6.0.2", "known_error": "Our tests had too few crystals with such spins to give its error."}, "notes": ["These values belong to the calculated collinear order, which may well not be the real one, and another order would have others.", "The couplings are from the energies of collinear orders, with the relaxed crystal held. 11 runs were made, in cells of up to 48 atoms. The k-meshes have 18 to 32 points.", "The Curie–Weiss temperature is much rougher than an ordering temperature, and can have the wrong sign where couplings compete.", "With the same couplings, quantum spins S would have mean-field and Curie–Weiss temperatures (S + 1)/S times as large as these classical ones.", "The remaining notes are on the crystal's structure and ground state.", "A partly filled 5f shell has several states in r²SCAN, and a calculation can end in one that is up to 0.1 eV per atom above the lowest, with another gap and another ranking of the magnetic orders.", "The ground state's moments on uranium are the spins alone, without the orbital moments that spin–orbit coupling brings. The real moments on uranium, and their order, may be quite different, or they may vanish.", "r²SCAN puts the filled 5f levels of uranium too high and the empty ones too low, so the real gap may be much wider than r²SCAN's.", "r²SCAN+rVV10 can choose the wrong magnetic order, or give one to a crystal that really has none."], "caution": "Some of these results are doubtful; see the notes after them.", "values": {"curie_temperature_K": null}, "structure": {"cell": {"a": 9.792, "b": 14.949, "c": 17.028}, "sites": [["Cs", "8f", 0.25, 0.25, 0.25], ["Cs", "8h", 0, 0.1965, 0], ["Pt", "8g", 0.3287, 0, 0], ["Pt", "16n", 0.1641, 0, 0.1604], ["U", "8i", 0, 0, 0.3327], ["S", "16m", 0, 0.1058, 0.1996], ["S", "32p", 0.1927, 0.1073, 0.4002]], "relaxed_in": "r²SCAN+rVV10", "starting_structure": "a measured one from the Crystallography Open Database"}, "ground_state": {"method": "r²SCAN+rVV10", "program": "dft", "energy_above_hull_meV_per_atom": 0, "magnetic_order": "ferromagnetic", "kind_of_order_is_decided_in_this_method": false}, "notes_on_the_results": {"notes": ["The fit is too poor for any of the figures below to be given as a value. Such a misfit comes from couplings of more than two spins, from orbitals that are filled differently in different orders, or from longer couplings than could be fitted.", "They are fitted to E = −Σ J e·e over pairs of unit vectors, so a positive J favours parallel spins. There are 4 couplings, out to 8.9 Å, which take in those of longer bonds. Of the couplings, 2 are too small to tell from none, and taken as none. The fit misses the energies by 0.10 meV per spin, where those energies span 1.3 meV per spin. The spins are U 2.0 μB, by the orders' net moments. Spin–orbit coupling is left out, and the functional describes the f moments of U badly, so what follows may be far from the truth.", "The chief couplings in meV, each with the first atom's number of such neighbours: U–U +0.53 (2 at 5.65 Å), +0.19 (1 at 5.70 Å).", "All of one atom's couplings add up to: U +1.25 meV.", "In the model this order is stable against every small turn, so no spiral, canting or other order lies lower.", "In a classical Monte Carlo (UppASD) it orders at 1.5 K, against 4.8 K in mean field. In one direction its order has next to no stiffness, since its layers or chains are hardly coupled or since couplings cancel, and a lone layer or chain of such spins never quite orders. So the Monte Carlo's figure is only an estimate: the temperature at which the order spreads across the finite sample that was simulated, or across one of its layers. Whether and where the real crystal orders would depend on its anisotropy and on quantum fluctuations, which are left out. The Curie–Weiss temperature is +4.8 K.", "Magnons, by UppASD's linear spin-wave theory without anisotropy: their band is 2.5 meV wide, and some spins twist almost freely, at least in one direction, so no stiffness is given for the long waves.", "The remaining notes are on the crystal's structure and ground state.", "The magnetic order is undecided, since the lowest states are too close to rank with confidence.", "The gap depends on the order: in r²SCAN+rVV10 and on the same k-points, another state, with opposed spins and no net moment, has a gap that is 0.18 eV wider."]}, "run_times": {"this_property": ["r²SCAN+rVV10 single point, 11 runs (spin-polarised): from 90 s (24 atoms, 32 k-points) to 4.4 min (48 atoms, 18 k-points) on 16 vCPUs (AMD EPYC), summing to 30 min.", "UppASD, classical Heisenberg Monte Carlo temperature scan with the model's ground state and spin waves (2 spins and 3 couplings per cell, supercells of some thousands of spins): 34 s on 16 vCPUs (AMD EPYC).", "Together these used 8.2 vCPU-hours."]}}